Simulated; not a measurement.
{"formula": "Cu2GaAlTe4", "space_group": "I-4", "property": "quasiparticle band gap", "method": {"name": "G₀W₀ from r²SCAN with the DFT code's correction for the incomplete basis, without phonons or spin–orbit coupling, but for the values that name the coupling", "program": "The DFT code, with the basis correction from", "known_error": "In our tests on 40 compounds of Cu, G₀W₀ from r²SCAN with the basis correction and the self-energy's diagonal alone missed 26 measured band gaps by 0.3 eV on average (by 14% in the median) and by 0.8 at worst, and was too wide in 6 and too narrow in 20. It lay from 0.19 eV below to 0.78 eV above the 14 measured optical gaps, which excitons can lower, and differed from them by 7% in the median. Spin–orbit coupling was included in those tests."}, "notes": ["For the gap with spin–orbit coupling, each band edge is moved as the coupling moves it in r²SCAN.", "Coordinates of k are in the reciprocal axes of the conventional cell."], "structure": {"cell": {"a": 6.009, "c": 11.95}, "sites": [["Cu", "2a", 0, 0, 0], ["Cu", "2c", 0, 0.5, 0.25], ["Ga", "2b", 0, 0, 0.5], ["Al", "2d", 0, 0.5, 0.75], ["Te", "8g", 0.2395, 0.2497, 0.1253]], "relaxed_in": "r²SCAN+rVV10", "starting_structure": "a calculated one from the Open Quantum Materials Database"}, "values": {"band_gap_eV": 1.71, "gap_type": "indirect", "valence_top_at": "Γ", "conduction_bottom_at": "zone-boundary point k = (0.5, 0.5, 0)", "least_direct_gap_eV": 1.78, "least_direct_gap_at": "Γ", "numerical_error_eV": 0.25, "quasiparticle_weight_at_valence_top": 0.74, "quasiparticle_weight_at_conduction_bottom": 0.78, "gap_between_the_same_states_in_r²SCAN_eV": 0.99, "gap_between_the_same_states_with_bare_exchange_eV": 7.7, "band_gap_with_spin_orbit_eV": 1.55, "least_direct_gap_with_spin_orbit_eV": 1.62}, "measured": ["Measured on AlGa(CuTe2)2 (alloy, I-42d): band gap 1.42 eV (nanostructure).", "Measured on AlGa(CuTe2)2 (alloy, I-42d): band gap 1.45 eV (nanostructure).", "Measured on AlGa(CuTe2)2 (alloy, I-42d): band gap 1.65 eV (film, optical absorption)."], "ground_state": {"method": "r²SCAN+rVV10", "program": "dft", "energy_above_hull_meV_per_atom": 1, "band_gap_eV": 0.98, "band_gap_with_spin_orbit_eV": 0.82, "magnetic_order": "none"}, "notes_on_the_results": {"notes": ["G₀W₀ starts from r²SCAN without rVV10, whose gap on this structure is 0.99 eV.", "On 64 k-points, with the screening and the empty bands cut off at 100 eV, G₀W₀'s gap is an unconverged 1.42 eV between the final edge states. Extrapolating the mesh, from 32 and 64 points, changes that by +0.03 eV. The DFT code's own correction for the incomplete basis, taken from two further runs on that finer mesh, one without it and one with it and with the program's own choice of bands and screening cutoff, changes it by +0.26 eV. The numerical error is about ±0.25 eV, mostly from the basis. The basis's share of that error isn't measured for this crystal, but is taken as 40% of the correction, and at least 0.25 eV.", "The compact d levels of Cu converge very slowly with the basis in GW, so where they form a band edge, the gap rests on the DFT code's correction for that basis, and may be off by a few tenths of an eV.", "As is usual, this G₀W₀ takes only the self-energy's diagonal, and linearises the quasiparticle equation. The weights Z are from the runs without the basis correction.", "The DFT code gives the quasiparticle levels and their correction for the basis, and our own scripts extrapolate them in k-points and interpolate them onto a denser mesh of k-points."]}, "run_times": {"this_property": ["G₀W₀@r²SCAN quasiparticle energies with their ground state (8 atoms, 32 k-points, 549 bands, 100 eV screening cutoff): 49 s on 4 vCPUs (AMD EPYC).", "G₀W₀@r²SCAN quasiparticle energies with their ground state (8 atoms, 4×4×4 k-mesh, 549 bands, 100 eV screening cutoff): 39 s on 16 vCPUs (AMD EPYC).", "r²SCAN+rVV10 single point with band energies, 2 runs (8 atoms, 4×4×4 k-mesh): 10 s (bands at 1 k-point) and 15 s (bands at 11 k-points) on 4 vCPUs (AMD EPYC).", "G₀W₀@r²SCAN quasiparticle energies without the basis correction, with their ground state (8 atoms, 4×4×4 k-mesh, 549 bands, 100 eV screening cutoff): 3.4 min on 4 vCPUs (Intel Xeon).", "G₀W₀@r²SCAN quasiparticle energies with the basis correction, with their ground state (8 atoms, 4×4×4 k-mesh, 346 bands, 100 eV screening cutoff): 3.2 min on 4 vCPUs (Intel Xeon).", "r²SCAN single point, 2 runs (8 atoms): 13 s (4×4×4 k-mesh) and 22 s (200 k-points) on 4 vCPUs.", "r²SCAN single point with band energies, 2 runs (8 atoms, 4×4×4 k-mesh): 16 s (bands at 23 k-points) and 27 s (bands at 62 k-points) on 4 vCPUs (AMD EPYC).", "r²SCAN+SOC single point with band energies (8 atoms, 4×4×4 k-mesh, with a search for the band edges over many further k-points): 15 s on 16 vCPUs (AMD EPYC).", "r²SCAN single point with band energies (8 atoms, 4×4×4 k-mesh, bands at 1 k-point): 8 s on 4 vCPUs (AMD EPYC).", "Together these used 51 vCPU-minutes."]}}